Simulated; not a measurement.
{"formula": "Rb4KTl3I8", "space_group": "R-3m", "property": "orbital make-up of the electronic states", "method": {"name": "r²SCAN+rVV10, with Löwdin's projections of the states", "program": "our DFT code", "known_error": "In our tests on 61 crystals, our DFT code and VASP agreed within 0.05 eV on a centre and 1 point on a share nine times in ten, but another choice of orbitals often changes a share by 10 to 60% of itself, and typically moves a centre by 0.1 eV, or by 0.3 for an early metal's d and 0.7 for a metal's p."}, "notes": ["Our DFT code projects the states on free atoms' orbitals, made orthogonal by Löwdin's method, and our own script averages over energy, so counts and shares are approximate.", "A shell's centre is the mean energy of the middle 80% of its filled states, over all its element's atoms, and its marks are the means around their 10% and 90% points. Its count includes its share of the bonds, so a formally empty shell has one too.", "Energies are from the valence-band top, and states are counted down to −17 eV. A shell may have gaps between its marks, so its centre is a mean and needn't be a level. Weight in a distant band can pull a mark far out, and the centre too.", "The shares of the highest filled and the lowest empty state are means over any states that are degenerate with them. Those within 0.3 eV can differ, since a flatter band nearby can outweigh that state.", "The rest of the states lies in shells that aren't named, such as most elements' outer s, or in no orbital, as between the atoms. Most metals' empty p shells aren't projected on, so their neighbours' counts and shares take in part of that weight.", "These states are calculated without spin–orbit coupling, which would split I 5p, Rb 4p and Tl 6p.", "The remaining notes are on the crystal's structure and ground state.", "Without spin–orbit coupling, the gap in r²SCAN+rVV10 of a halide of Tl or Pb is typically about 10% too narrow.", "With spin–orbit coupling a gap in r²SCAN+rVV10 is usually too narrow, so it needn't be nearer the real one than the gap without."], "values": {"filled_shells": {"Rb 4p": {"electrons_per_atom": 6.0, "centre_eV": -9.85, "lower_mark_eV": -10.0, "upper_mark_eV": -9.7}, "K 3p": {"electrons_per_atom": 6.0, "centre_eV": -12.69, "lower_mark_eV": -12.7, "upper_mark_eV": -12.6}, "Tl 6s": {"electrons_per_atom": 2.0, "centre_eV": -3.58, "lower_mark_eV": -4.3, "upper_mark_eV": -0.1}, "Tl 6p": {"electrons_per_atom": 0.9, "centre_eV": null, "lower_mark_eV": null, "upper_mark_eV": -1.0}, "I 5p": {"electrons_per_atom": 5.6, "centre_eV": -0.99, "lower_mark_eV": -1.8, "upper_mark_eV": -0.4}}, "shares_within_0.3_eV_of_the_valence_band_top_percent": {"I 5p": 76, "Tl 6s": 21, "the rest": 2}, "shares_within_0.3_eV_of_the_conduction_band_bottom_percent": {"Tl 6p": 69, "I 5p": 4, "the rest": 26}, "shares_of_the_highest_filled_state_percent": {"I 5p": 78, "Tl 6s": 21, "the rest": 2}, "shares_of_the_lowest_empty_state_percent": {"Tl 6p": 64, "I 5p": 2, "the rest": 34}}, "structure": {"cell": {"a": 10.09, "c": 24.75}, "sites": [["Rb", "3a", 0, 0, 0], ["Rb", "9e", 0.5, 0, 0], ["K", "3b", 0, 0, 0.5], ["Tl", "9d", 0.5, 0, 0.5], ["I", "6c", 0, 0, 0.2463], ["I", "18h", 0.1668, 0.8332, 0.0873]], "relaxed_in": "r²SCAN+rVV10", "starting_structure": "a calculated one from the Alexandria database"}, "ground_state": {"method": "r²SCAN+rVV10", "program": "our DFT code", "energy_above_hull_meV_per_atom": 13, "magnetic_order": "none"}, "notes_on_the_results": {"notes": ["Part of Tl 6p lies far down, among the s bands, which pull its lower mark down to −11.3 eV, and can pull its centre too, which comes out at −2.71 eV, so neither is given as a value.", "The highest energy at which Rb 4p holds most of the states is −9.67 eV, and the next band begins 5.35 eV above that. The highest energy at which K 3p holds most of the states is −12.67 eV, and the next band begins 1.20 eV above that."]}, "run_times": {"this_property": ["Our DFT code, r²SCAN+rVV10 single point with density of states (16 atoms, 3×3×3 k-mesh, 7×7×7 k-mesh for the density of states): 68 s on 16 vCPUs (Intel Xeon)."]}}